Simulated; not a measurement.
{"what": "The least recoil energy that knocks H₂O off a surface, as in sputtering and in the ion step of plasma atomic layer etching", "surface": "a rearranged form of amorphous Al₂O₃ with OH", "kick": "It's given to the group H₂O, led by its O, along the outward normal. All its atoms get the same velocity, whereas a real collision usually hits one. Of a recoil of the O alone, only 89% would be the motion of the group as a whole, so its threshold could be quite different.", "series": "Other records change the material, its ending, the modifier, its coverage, the kicked atoms or the angle.", "method": "Born–Oppenheimer molecular dynamics in plane-wave PAW DFT, with r²SCAN in VASP, a cutoff of 400 eV and no dipole correction. So these trajectories have PREC = Accurate, a tolerance of 2e-6 eV for the electrons, and steps at most two thirds as long. The cell has Γ alone, Gaussian smearing of 0.08 eV, whose free energy it follows, and the PAW files Al, H and O.", "search": "The kicked atoms are given one common velocity, and the rest start still, at 0 K. Velocity Verlet moves them on VASP's forces, with no thermostat and a time step that keeps each move under about 0.1 Å. As bonds stretch, the electrons are solved again from spin-polarised starts, and a lower state is taken. A trial near the threshold then goes back to about where that state became the lower. The energy that it still gains is added to the outward motion of the kicked atoms and their ligands. A trial ends once the leading atom has turned back, or has come clear, with whatever it carries, by 2.5 Å more than the covalent radii's sum and at least 4 Å, or by 0.8 Å less once it's over the whole slab and pulled by under 0.2 eV/Å. One that does neither in 1.6 ps or 1,050 steps, or that nears the slab's next image, counts as not leaving. One that is clear counts as leaving if it has energy to spare. That is its kinetic energy along the normal, less the binding that remains and the numerical drift of the total energy, of which a hot molecule, or one with atoms that weren't kicked, is charged only its rise's share. The binding comes from the slab and the fragment calculated apart, each neutral and as it stands. Kicks are tried until one that takes it off and one that doesn't lie within 6%. That assumes that a stronger kick never does less, which can fail where the atom runs into others or can take them with it. Where that seemed likely, a weaker kick was tried too.", "limits": "This is one site and one direction, and counts only the first flight. What leaves is taken to be neutral, and the electrons stay in their lowest state that was found. Their total spin is free to change, which a real flight may be too quick for, and would then cost more. There are no vibrations, which would spread the threshold, and no spin–orbit coupling, which would lower it for a heavy open-shell atom. It isn't the ion energy at which sputtering begins, since an ion passes on only part of its energy, and that has to be turned outwards.", "check_against_measurements": "Three thresholds in r²SCAN were checked against electron-beam damage. A threshold's largest part is the energy to free an atom, which was checked by 24 elements' cohesive energies, without zero-point or spin–orbit terms. In r²SCAN those are a mean of 0.36 eV (6%) off, and the differences between elements 0.51 eV (25%), of which 94% have the right sign. The three thresholds meet the marks that were set beforehand, and those differences miss theirs, of 20%. Neither check has a surface of this sort, so it's unchecked.", "slab": "Al₃₆H₁₄O₆₁, over 111 Å². The slab was cut from a glass that the learned potential PET-MAD-S 1.6 quenched from the melt, and that r²SCAN+rVV10 relaxed to zero stress. Its lower part is held, and carries three split water molecules. That potential placed the water, and annealed the slab, and r²SCAN+rVV10 then chose among several forms. This is one patch of 1.1 nm² of one glass, whose sites differ from each other and from other patches'. All that, and any count in its name, describes the surface as it was first made. A further search with nothing added, on learned potentials and then in DFT, found a rearranged form, which is the start here. Its energy against the first, in eV a cell, is -0.96 in r²SCAN+rVV10, -0.97 in RPBE and -1.06 in rev-vdW-DF2. Back bonds broken: 7 Al–O. New ones: 8 Al–O. It has 2 fewer OH and 1 more H₂O. Some H has gone into the slab, down to 3.7 Å under its top cation. A real surface needn't have this form. Its lattice is r²SCAN+rVV10's, from our DFT code. Its free atoms were relaxed in r²SCAN in VASP, to a largest force of 0.04 eV/Å.", "threshold_in_r²SCAN": {"eV": 2.0, "between_eV": [1.918, 2.023], "found": "where the spare energy vanishes, by interpolation", "the_O_leaves_just_above_it_as": "H₂O", "ratio_to_the_frozen_removal_energy": 1.08}, "the_kicked_atoms": {"about": "In r²SCAN, before the kick. Bonds are judged by distance, up to 1.25 times the covalent radii's sum, but none is counted between a compound's cations, and only one for an H on a non-metal. Bader's charges scatter by about 0.1 e between like atoms.", "kicked_mass_Da": 18.0, "depth_of_the_O_under_the_highest_atom_Å": 1.98, "bonds_to_the_rest_Å": {"O–Al": [1.98]}, "bonds_within_the_group_Å": {"O–H": [0.97, 1.01]}, "Bader_charges_e": {"the_kicked_O": -1.41, "the_whole_group": -0.05, "mean_of_the_atoms_that_hold_it": {"Al": 2.52}}, "the_slab's_gap_on_these_k_points_eV": 4.21}, "frozen_removal_energy": {"about": "The energy to take the kicked atoms far away with every atom frozen, theirs and the slab's, as single points on the r²SCAN structure. The slab and the free atoms are each neutral, and each the lowest that a few starting spins led to. The other methods start from r²SCAN's electronic states, and only rVV10 has long-range dispersion. Nothing relaxes, so it's more than a desorption energy.", "eV": {"r²SCAN": 1.85, "r²SCAN+rVV10": 2.01, "PBEsol": 1.81, "RPBE": 1.12, "HSE06": 1.65}, "the_methods": "agree that it costs energy", "spread_eV": 0.89, "spread_%_of_r²SCAN's": 48.1, "moments_in_r²SCAN_μB": {"free H₂O": 0, "the slab that is left": 0.0}}, "trials_in_r²SCAN": [{"kick_eV": 1.918, "outcome": "H₂O comes clear, but would fall back", "after_fs": 261, "steps_calculated": 261, "highest_rise_of_the_group's_centre_Å": 3.29, "kinetic_energy_along_the_normal_eV": 0.01, "binding_that_remains_eV": 0.11, "spare_eV": -0.1, "drift_of_the_total_energy_%_of_the_kick": 0.2}, {"kick_eV": 2.023, "outcome": "H₂O leaves", "after_fs": 266, "steps_calculated": 266, "highest_rise_of_the_group's_centre_Å": 3.96, "kinetic_energy_along_the_normal_eV": 0.06, "binding_that_remains_eV": 0.03, "spare_eV": 0.03, "drift_of_the_total_energy_%_of_the_kick": 0.2}, {"kick_eV": 2.053, "outcome": "H₂O leaves", "after_fs": 259, "steps_calculated": 259, "highest_rise_of_the_group's_centre_Å": 4.07, "kinetic_energy_along_the_normal_eV": 0.08, "binding_that_remains_eV": 0.02, "spare_eV": 0.06, "drift_of_the_total_energy_%_of_the_kick": 0.2}], "the_slowest_flight_that_left": {"about": "In r²SCAN, after the kick of 2.023 eV. The rise, the kinetic energy and the pull are along the normal, for the centre of mass of the kicked atoms with any ligands that hung on them, less any that have broken away. Their moment is that within the PAW spheres, which hold only part of it.", "columns": ["fs", "rise_Å", "kinetic_energy_eV", "the_cell's_potential_energy_eV", "pull_back_eV_per_Å", "moment_μB"], "rows": [[12.0, 0.51, 1.24, 0.68, 2.21, 0.0], [30.0, 1.01, 0.45, 0.89, 0.69, 0.0], [55.0, 1.5, 0.3, 1.24, 0.17, 0.0], [85.0, 2.0, 0.22, 1.51, 0.16, 0.0], [122.0, 2.51, 0.15, 1.42, 0.1, 0.0], [164.0, 3.01, 0.11, 1.34, 0.07, 0.0], [213.0, 3.5, 0.08, 1.44, 0.06, 0.0]], "hardest_pull_eV_per_Å": 2.21, "at_a_rise_of_Å": 0.51, "as_H₂O_comes_clear": {"angle_from_the_normal_deg": 30, "kinetic_energy_of_its_sideways_motion_eV": 0.02, "kinetic_energy_of_its_rotation_and_vibration_eV": 0.01, "kinetic_energy_of_the_slab_eV": 0.29, "largest_move_of_an_atom_of_the_slab_Å": 1.35}}, "tests_of_the_method": {"The frozen removal energy in r²SCAN on a shifted 2×2 mesh": {"eV": 1.85, "difference_eV": 0.0, "difference_%": -0.1}, "The frozen removal energy in r²SCAN with harder or semicore PAW files at 600 eV": {"eV": 1.83, "difference_eV": -0.03, "difference_%": -1.5}}, "structure": {"about": "In Å, with atoms counted from 0.", "cell": [[10.363, 0.0, 0.0], [-0.074, 10.699, 0.0], [0.0, 0.0, 25.7]], "symbols": ["Al", "Al", "O", "O", "O", "Al", "O", "Al", "O", "O", "O", "Al", "O", "O", "O", "Al", "O", "Al", "Al", "Al", "Al", "O", "O", "O", "O", "Al", "O", "O", "O", "Al", "O", "Al", "O", "Al", "Al", "O", "O", "O", "O", "Al", "O", "O", "Al", "O", "H", "H", "O", "H", "H", "O", "H", "H", "Al", "Al", "O", "O", "O", "O", "O", "Al", "O", "Al", "Al", "O", "O", "Al", "O", "Al", "Al", "Al", "O", "Al", "O", "O", "Al", "O", "O", "Al", "Al", "O", "Al", "O", "Al", "Al", "Al", "Al", "Al", "O", "O", "O", "O", "O", "O", "O", "H", "O", "O", "O", "O", "O", "H", "O", "O", "H", "O", "H", "H", "H", "H", "O", "H"], "positions": [[1.776, 5.05, 4.104], [1.059, 2.227, 4.485], [7.309, 9.059, 3.923], [9.895, 2.857, 3.856], [2.843, 6.349, 4.106], [8.641, 10.293, 4.097], [2.407, 3.369, 4.13], [9.449, 4.684, 4.081], [7.394, 1.112, 4.008], [9.609, 8.793, 4.656], [0.419, 4.942, 5.326], [3.141, 7.388, 5.432], [5.21, 2.731, 4.013], [3.776, 9.044, 5.201], [1.708, 0.529, 4.281], [8.071, 7.672, 4.858], [9.387, 0.712, 5.424], [8.473, 2.212, 4.85], [3.864, 3.176, 5.336], [5.698, 9.097, 4.78], [2.936, 10.63, 5.5], [1.593, 7.613, 6.329], [4.031, 1.361, 5.509], [7.882, 4.029, 4.639], [8.667, 6.339, 3.703], [10.305, 8.272, 6.16], [9.011, 7.104, 6.36], [6.329, 7.542, 5.528], [4.096, 6.629, 6.674], [0.954, 4.024, 6.782], [0.801, 2.328, 6.245], [0.226, 0.58, 6.739], [2.728, 4.054, 6.619], [5.694, 1.061, 4.626], [6.879, 4.149, 6.114], [1.936, 10.629, 6.955], [9.971, 9.604, 7.252], [5.972, 10.427, 5.972], [5.134, 4.168, 6.174], [5.875, 6.843, 7.183], [7.274, 5.504, 7.122], [7.605, 2.534, 6.503], [4.009, 4.947, 7.604], [0.467, 5.129, 2.828], [0.559, 4.656, 2.0], [9.216, 6.821, 3.071], [5.081, 10.394, 3.52], [5.632, 10.403, 2.731], [5.85, 3.325, 3.611], [9.748, 10.666, 2.761], [9.607, 0.713, 2.198], [1.074, 0.032, 3.696], [8.956, 5.981, 7.775], [1.765, 7.215, 8.047], [10.018, 4.48, 7.887], [5.203, 5.759, 8.67], [2.46, 5.697, 8.551], [9.821, 1.3, 8.269], [0.067, 7.073, 8.519], [5.991, 10.047, 7.668], [4.19, 3.154, 8.427], [10.236, 4.344, 9.684], [2.731, 10.361, 8.5], [8.693, 5.621, 9.681], [2.452, 8.637, 8.893], [9.071, 9.98, 8.777], [6.174, 8.338, 8.212], [8.015, 1.761, 8.028], [6.189, 2.71, 10.629], [0.456, 1.641, 9.919], [4.529, 10.519, 8.612], [4.953, 5.639, 10.413], [2.111, 11.677, 9.478], [6.902, 2.497, 9.091], [3.187, 2.659, 9.825], [3.625, 4.252, 10.706], [8.567, 8.462, 9.656], [6.815, 8.319, 9.896], [2.692, 8.326, 10.664], [7.605, 0.015, 8.192], [8.757, 2.816, 12.074], [-0.759, 2.921, 10.558], [2.329, 5.338, 10.291], [4.835, -0.012, 10.434], [7.894, 10.787, 11.351], [9.896, 7.117, 10.277], [7.605, 5.667, 11.143], [1.176, 12.147, 11.724], [11.012, 5.619, 10.701], [3.394, 6.731, 10.854], [3.618, -0.977, 11.173], [7.364, 1.78, 11.715], [8.403, 4.527, 12.443], [8.843, 6.946, 11.828], [1.818, 11.427, 11.833], [1.45, 3.31, 9.576], [9.709, 2.012, 13.292], [4.67, 1.737, 10.699], [6.252, 4.439, 11.035], [6.313, 6.916, 10.824], [5.116, 2.845, 8.391], [9.423, 10.834, 10.392], [0.872, 8.296, 11.032], [0.472, 9.166, 11.207], [6.417, 9.962, 10.638], [10.995, 1.572, 12.516], [9.272, 11.916, 13.703], [8.615, 7.781, 12.269], [9.116, 5.043, 12.85], [8.293, 9.898, 12.799], [7.6, 9.724, 13.444]], "held_atoms": [0, 1, 2, 3, 4, 5, 6, 7, 8, 9, 10, 11, 12, 13, 14, 15, 16, 17, 18, 19, 20, 21, 22, 23, 24, 25, 26, 27, 28, 29, 30, 31, 32, 33, 34, 35, 36, 37, 38, 39, 40, 41, 42, 43, 44, 45, 46, 47, 48, 49, 50, 51], "kicked_atoms": [87, 94, 105], "direction_of_the_kick": [0, 0, 1], "moves_of_over_0.2_Å_by_the_end_of_the_trial_at_2.023_eV": {"Al 69": [-0.01, 0.02, -0.22], "Al 80": [0.31, -0.1, -0.22], "O 81": [-0.08, -0.02, -0.36], "Al 84": [0.18, -0.09, -0.03], "O 87": [1.97, 0.23, 4.06], "O 91": [0.23, -0.06, -0.04], "O 92": [0.28, -0.11, -0.17], "H 94": [2.28, 0.99, 3.79], "O 96": [0.76, -0.03, -0.77], "H 105": [2.19, 0.5, 2.49], "H 106": [1.26, 0.14, -0.47], "H 108": [0.3, -0.08, -0.26], "O 109": [0.17, -0.19, -0.12], "H 110": [0.33, 0.03, 0.04]}}, "run_times": ["r²SCAN relaxation in VASP (111 atoms): 593 s on 32 vCPUs (Intel Xeon).", "single point in VASP (r²SCAN), 9 runs (108 to 111 atoms): 88 to 431 s each on 32 vCPUs (AMD EPYC, Intel Xeon).", "single points of a free atom or molecule in VASP, in several spin states (r²SCAN), 5 runs (3 atoms): 34 to 99 s each on 16 vCPUs (AMD EPYC).", "a leg of a r²SCAN trajectory in VASP, 13 runs (111 atoms): 1,139 to 4,904 s each on 32 vCPUs (AMD EPYC, Intel Xeon).", "single points in VASP (r²SCAN, r²SCAN+rVV10, PBEsol, RPBE), 2 runs (108 to 111 atoms): 105 to 108 s each on 32 vCPUs (AMD EPYC, Intel Xeon).", "single points of a free atom or molecule in VASP, in several spin states (r²SCAN, r²SCAN+rVV10, PBEsol, RPBE) (3 atoms): 57 s on 16 vCPUs (AMD EPYC).", "r²SCAN single point in VASP, with Bader's charges by critic2 (111 atoms): 79 s on 32 vCPUs (Intel Xeon).", "single points in VASP (r²SCAN, HSE06), 2 runs (108 to 111 atoms): 322 to 393 s each on 32 vCPUs (AMD EPYC).", "single points of a free atom or molecule in VASP, in several spin states (r²SCAN, HSE06) (3 atoms): 43 s on 16 vCPUs (AMD EPYC)."]}